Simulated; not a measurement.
{"formula": "Cs5BiH2", "space_group": "Cmcm", "property": "relaxed structure and formation energy", "method": {"name": "r²SCAN+rVV10", "program": "dft"}, "notes": ["A learned potential took the relaxation's first steps, and DFT finished it. No distortion of lower symmetry was looked for, except any that an order of spins or orbitals brings, so the crystal may be unstable against one.", "The values with spin–orbit coupling rest on a further run, with no atom moved. All the others leave it out.", "The hull is built from a list of measured and predicted phases of these elements, in the same method. Most of those were relaxed by a learned potential and then loosely by DFT, which in a few left the potential's cell as it was.", "Without spin–orbit coupling, which lowers free atoms of Tl, Pb, Bi and Po, the cohesive energy is too high.", "The formation energy leaves out zero-point energy, which matters with so much hydrogen.", "A label such as Cs1 counts that element's sites, in the structure's order.", "The formation energy is relative to bcc Cs, rhombohedral Bi and H₂ molecules.", "Our list of phases has no other structure of this formula, so none was compared.", "Without spin–orbit coupling, the gap in r²SCAN+rVV10 of a compound of Pb, Bi or Po can be far wider than the real one, as it is in PbTe and Bi₂Te₃.", "With spin–orbit coupling a gap in r²SCAN+rVV10 is usually too narrow, so it needn't be nearer the real one than the gap without."], "values": {"formation_energy_eV_per_atom": -0.376, "energy_above_hull_meV_per_atom": 43, "cohesive_energy_eV_per_atom": 1.76, "band_gap_eV": 0.96, "gap_is_direct": false, "least_direct_gap_eV": 1.04, "density_g_per_cm3": 4.14, "volume_Å3_per_atom": 43.94, "magnetic_order": "none", "formation_energy_with_spin_orbit_eV_per_atom": -0.375, "band_gap_with_spin_orbit_eV": 0.75, "least_direct_gap_with_spin_orbit_eV": 0.75, "dimensions_of_bonding": 3, "is_polar": false, "nearest_neighbours_Å": {"Cs–H": 3.0, "Cs–Bi": 3.84}, "neighbours": {"Cs1": "2 H at 3.20 Å (154° apart), 3 Bi (1 at 4.06 and 2 at 4.43 Å) and 2 Cs at 4.06 Å", "Cs2": "2 H at 3.00 and 3.06 Å (99° apart) and 2 Bi at 3.84 Å (Bi–Cs–Bi 116°)", "Cs3": "3 H (1 at 3.03 and 2 at 3.26 Å), 2 Bi at 3.99 and 4.74 Å and 11 Cs at 4.26 to 4.77 Å", "Bi": "11 Cs at 3.84 to 4.74 Å", "H": "6 Cs at 3.00 to 3.26 Å [HCs₆ octahedron, angles 81 to 100°]"}, "shortest_distances_of_other_pairs_Å": {"Cs–Cs": 3.92}, "lowest_mixture_of_other_formulas": [{"formula": "Cs3Bi", "space_group": "Fm-3m", "share_of_atoms": 0.5, "formation_energy_eV_per_atom": -0.538, "structure_is_from": "the Materials Project"}, {"formula": "CsH", "space_group": "Pm-3m", "share_of_atoms": 0.5, "formation_energy_eV_per_atom": -0.3, "structure_is_from": "the Materials Project"}], "energy_above_that_mixture_meV_per_atom": 43}, "structure": {"cell": {"a": 6.502, "b": 14.157, "c": 15.276}, "sites": [["Cs", "4c", 0, 0.2068, 0.25], ["Cs", "8f", 0, 0.0445, 0.6214], ["Cs", "8f", 0, 0.3522, 0.5315], ["Bi", "4c", 0, 0.4938, 0.25], ["H", "8f", 0, 0.1553, 0.0458]], "relaxed_in": "r²SCAN+rVV10", "before_relaxation": {"source": "a calculated one from the Alexandria database", "space_group": "Cmcm", "cell": {"a": 6.581, "b": 14.564, "c": 15.76}, "sites": [["Cs", "4c", 0, 0.214, 0.25], ["Cs", "8f", 0, 0.0407, 0.6219], ["Cs", "8f", 0, 0.3483, 0.5385], ["Bi", "4c", 0, 0.4964, 0.25], ["H", "8f", 0, 0.1554, 0.0436]]}}, "notes_on_the_results": {"notes": ["The CsH in the mixture lies 7 meV per atom below a measured form, which is in space group Fm-3m (COD 9008622).", "No moments survive from a start with parallel spins.", "The band gap is indirect, from the zone-boundary point k = (0.5, 0.5, 0) to Γ. The least direct gap lies at Γ. Here k is in the reciprocal axes of the conventional cell.", "Spin–orbit coupling changes the gap by at most a third, and on average narrows the direct gaps by under a third of the least one, so the bands are taken not to be inverted by it."], "on_the_method": {"known_error": "On compounds with a large volume per atom in our tests, it missed measured formation enthalpies by 0.06 eV per atom and volumes by 1.7% on average. Its competing phases and elements may have used any of our builds. Put on one zero, their energies agreed within 0.13 meV per atom in nine of ten, but about one magnetic run in fifty ended in another state."}}, "run_times": {"relaxation_and_ground_state": ["The learned potential PET-MAD, first guess at the structure, which DFT may not use (16 atoms): 9 s on 4 vCPUs (Intel Xeon).", "r²SCAN+rVV10 single point, 2 runs (16 atoms, 16 k-points): 18 s and 41 s (spin-polarised) on 4 vCPUs (Intel Xeon).", "r²SCAN+rVV10 relaxation, 2 runs (16 atoms): 23 s (81 k-points, 2 steps) and 24 s (24 k-points, 6 steps) on 16 vCPUs (Intel Xeon).", "r²SCAN+rVV10 single point with band energies, 3 runs (16 atoms, 30 k-points): from 11 s (bands at 24 k-points) to 27 s (bands at 57 k-points) on 16 vCPUs (Intel Xeon), summing to 52 s.", "r²SCAN+rVV10+SOC single point with band energies, 2 runs (16 atoms, 16 k-points): 26 s (bands at 10 k-points) and 31 s (with a search for the band edges over many further k-points) on 16 vCPUs (Intel Xeon).", "Together these used 46 vCPU-minutes."]}}